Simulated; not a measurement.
{"formula": "YNiCu2", "space_group": "Cmcm", "property": "optical response and colour of a metal", "method": {"name": "r²SCAN", "program": "dft", "known_error": "In our tests on 21 metals, its reflectance near 633 nm missed the measured one by 4 percentage points in the median, but by 19 to 28 in copper, TiN and AuAl₂, and in an earlier test by 38 in VN."}, "notes": ["The spectrum is that of independent particles, without local fields or spin–orbit coupling. The free electrons' damping isn't calculated, but taken as 0.1 eV. The transitions between bands are smeared by 0.1 eV, and their lifetimes, which would smooth peaks and dips, are left out.", "A reflectance is a flat surface's at normal incidence, and the colour is that of its mirror reflection in daylight. They and ε are means over polarisations. The film is free-standing and has that mean ε, and the sunlight is AM1.5G. The sphere is far smaller than the wavelength, and a value for a range is a mean over photon energy.", "r²SCAN puts the filled d bands of Cu too high, so any transitions from them begin too low, in a true metal by some tenths of an eV.", "The lowest plasmon is taken as the first energy at which ε₁ rises through zero with an ε₂ under 2, or under 5 if that zero is sharp. The strongest peak of energy loss can lie far higher. Over 8 eV ε₁ often grazes zero, so the plasmon can be many eV wide, and another zero could have counted. Its energy hasn't been tested against measurement."], "structure": {"cell": {"a": 3.99, "b": 9.236, "c": 6.714}, "sites": [["Y", "4c", 0, 0.073, 0.25], ["Ni", "4c", 0, 0.7858, 0.25], ["Cu", "8f", 0, 0.3584, 0.0605]], "relaxed_in": "r²SCAN", "starting_structure": "a calculated one from the Alexandria database"}, "values": {"unscreened_plasma_energy_of_free_electrons_eV": 3.98, "least_unscreened_plasma_energy_over_polarisations_eV": 2.48, "polarisation_of_plasmon_and_onset": "along c", "lowest_plasmon_eV": 12.56, "interband_onset_eV": null, "reflectance_percent": {"450 nm": 54, "550 nm": 61, "633 nm": 58, "650 nm": 58}, "permittivity_at_633_nm": {"ε1": -2.6, "ε2": 20}, "interband_ε2": {"0.5 eV": 80, "0.75 eV": 50, "1 eV": 40, "1.25 eV": 30, "1.5 eV": 23, "2 eV": 20, "3 eV": 12, "5 eV": 6.4}, "plasmonic_quality_−ε1/ε2_at_633_nm": 0.13, "colour_CIELAB": {"L*": 82, "a*": -3, "b*": 4, "C*": 5}, "sunlight_absorbed_by_an_opaque_piece_percent": 37, "daylight_through_a_10_nm_film_percent": 23, "width_of_hyperbolic_range_eV": 0.0, "absorption_of_a_small_sphere_in_water_um2_per_um3": {"400 to 700 nm": 18, "700 to 1350 nm": 5.0}, "mean_interband_ε2_from_800_to_2500_nm": 42}, "ground_state": {"method": "r²SCAN", "program": "dft", "energy_above_hull_meV_per_atom": 42, "magnetic_order": "none"}, "notes_on_the_results": {"notes": ["The free electrons' plasma energy is 3.98 eV (4.5 along a, 2.5 along b and 4.6 along c). The plasmon is given for light polarised along c, where the crystal conducts best. That polarisation's ε₁ first rises through zero at 6.68 eV, but with an ε₂ of 3.2 that is too damped to count as a plasmon. With such a loss a zero counts only if its width is under a fifth of its energy, and this one's width is 5.77 eV. The lowest zero that is sharp, or has little loss, is the plasmon at 12.56 eV. By axis, the lowest plasmons are: 7.55 eV (a zero at 3.93 eV is too damped) along a, none under 8 eV (a zero at 0.21 eV is too damped) along b and none under 8 eV (a zero at 6.68 eV is too damped) along c.", "For light polarised along c, the ε₂ of the transitions between bands is already over 1 at 0.3 eV, the lowest energy that is looked at, so no onset is given. A clear window, in which it stays under 1 just above the plasmon, is looked for only where the plasmon lies under 5 eV.", "At 633 nm, by axis, ε is −9.4 + 19i along a, 6.1 + 25i along b and −4.5 + 16i along c. Depending on the polarisation, it reflects 64% along a, 54% along b and 56% along c, a contrast of 10 points.", "The absorption of a small sphere of it in water has no strong, clear peak between 0.5 and 5 eV, but rises to 84 μm² per μm³ by 5 eV. The sphere's plasmon needs ε₁ near −3.5 and a small ε₂.", "From 1.46 eV to 2.17 eV, ε₁ is negative for one polarisation and positive for another, and that is the widest of several such stretches. But to count as hyperbolic it has to be larger in size than ε₂ in both, and no such range is 0.05 eV wide. Within that stretch it comes nearest at 1.88 eV, where ε is −10 + 19i along a, 6.4 + 23i along b and −6.0 + 15i along c."]}, "run_times": {"this_property": ["r²SCAN single point with independent-particle optics (8 atoms, 540 k-points, 270-point k-mesh for the optics, 128 bands, k·p interpolation between the k-points): 1.7 min on 4 vCPUs (AMD EPYC)."]}}